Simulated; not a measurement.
{"formula": "LiSrBrCl2", "space_group": "P2_1/m", "property": "Bader charges", "method": {"name": "r²SCAN+rVV10, with Bader's analysis of the density", "program": "our DFT code", "known_error": "In our tests on over 100 crystals, our DFT code's and VASP's mean charges of an element differed by 0.01 e in the median, and by about 0.3 e at most, in perchlorates, where our DFT code's match a calculation with all the electrons."}, "notes": ["A Bader charge is not an oxidation state: in a salt it's usually smaller, and in an alloy it also counts how the atoms share the space.", "Our own script averages the atoms' charges, and gives any maximum of the density on a bond between two like atoms of a non-metal or metalloid to those atoms.", "The remaining notes are on the crystal's structure and ground state.", "The gap of a halide in r²SCAN+rVV10 is typically 25 to 35% too narrow, by our tests."], "values": {"mean_charges_e": {"Li": 0.91, "Sr": 1.62, "Br": -0.82, "Cl": -0.86}, "mean_basin_volumes_Å3": {"Li": 3.8, "Sr": 19.1, "Br": 41.3, "Cl": 33.9}}, "structure": {"cell": {"a": 7.608, "b": 4.865, "c": 7.7, "beta": 104.33}, "sites": [["Li", "2e", 0.0016, 0.25, 0.1682], ["Sr", "2e", 0.5737, 0.25, 0.7524], ["Br", "2e", 0.6579, 0.25, 0.1677], ["Cl", "2e", 0.3072, 0.25, 0.4082], ["Cl", "2e", 0.9678, 0.25, 0.8413]], "relaxed_in": "r²SCAN+rVV10", "starting_structure": "a calculated one from the Alexandria database"}, "ground_state": {"method": "r²SCAN+rVV10", "program": "our DFT code", "energy_above_hull_meV_per_atom": 81, "magnetic_order": "none"}, "notes_on_the_results": {"notes": ["The basins leave out 4% of the cell, where the density is under 0.001 electrons per bohr³."]}, "run_times": {"this_property": ["Our DFT code, r²SCAN+rVV10 single point with Bader charges (10 atoms, 128 k-points): 26 s on 4 vCPUs (Intel Xeon)."]}}